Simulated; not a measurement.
{"formula": "NaBa2ReN4", "space_group": "P2_1/m", "property": "electric field gradients and quadrupole couplings", "method": {"name": "r²SCAN", "program": "dft", "known_error": "In our tests on 74 crystals, 83 quadrupole couplings of various elements lay typically 10% from the measured ones, and within 25% four times in five, though small ones can be far off."}, "notes": ["The gradients are for atoms at rest. Vzz is the tensor's principal value of largest size. A coupling is the size of eQVzz/h, for the isotope's tabulated quadrupole moment Q (Stone, IAEA, INDC(NDS)-0833, 2021). A site's number counts its element's sites in the structure's order. The gradients are calculated with harder PAW data than usual, which can change the gradients at elements other than Re by about a tenth.", "Spin–orbit coupling is left out, which can move the gradients at and beside Re. In our tests it moved some heavy elements' by next to nothing, and Bi's in Bi₂Se₃ by over half.", "The remaining notes are on the crystal's structure and ground state.", "The gap in r²SCAN is typically 20 to 30% too narrow, by our tests."], "caution": "Some of these results are doubtful; see the notes after them.", "values": {"sites": {"Na": {"Vzz_1e21_V_per_m2": -0.73, "asymmetry": 0.41, "isotope": "23Na", "quadrupole_coupling_size_MHz": 1.83, "highest_NQR_line_MHz": 0.941}, "Ba1": {"Vzz_1e21_V_per_m2": 13.8, "asymmetry": 0.91, "isotope": "137Ba", "quadrupole_coupling_size_MHz": 79.0, "highest_NQR_line_MHz": 44.7}, "Ba2": {"Vzz_1e21_V_per_m2": -6.41, "asymmetry": 0.19, "isotope": "137Ba", "quadrupole_coupling_size_MHz": 36.6, "highest_NQR_line_MHz": 18.4}, "Re": {"Vzz_1e21_V_per_m2": 5.02, "asymmetry": 0.34, "Vzz_axis": "along b", "isotope": "187Re", "quadrupole_coupling_size_MHz": 236, "highest_NQR_line_MHz": 69.2}, "N1": {"Vzz_1e21_V_per_m2": -0.96, "asymmetry": 0.92, "isotope": "14N", "quadrupole_coupling_size_MHz": 0.474, "highest_NQR_line_MHz": 0.465}, "N2": {"Vzz_1e21_V_per_m2": -1.47, "asymmetry": 0.86, "isotope": "14N", "quadrupole_coupling_size_MHz": 0.728, "highest_NQR_line_MHz": 0.702}, "N3": {"Vzz_1e21_V_per_m2": 1.17, "asymmetry": 0.84, "isotope": "14N", "quadrupole_coupling_size_MHz": 0.578, "highest_NQR_line_MHz": 0.555}}}, "structure": {"cell": {"a": 6.477, "b": 6.118, "c": 7.565, "beta": 102.63}, "sites": [["Na", "2e", 0.2226, 0.25, 0.2982], ["Ba", "2e", 0.7514, 0.25, 0.4611], ["Ba", "2e", 0.7568, 0.25, 0.9625], ["Re", "2e", 0.2188, 0.25, 0.7865], ["N", "2e", 0.3554, 0.25, 0.0222], ["N", "2e", 0.4098, 0.25, 0.6399], ["N", "4f", 0.0464, 0.0131, 0.7404]], "relaxed_in": "r²SCAN", "starting_structure": "a guess, made by putting other elements into another crystal's structure, and relaxing or resizing it with learned potentials"}, "ground_state": {"method": "r²SCAN", "program": "dft", "energy_above_hull_meV_per_atom": 0, "magnetic_order": "none"}, "notes_on_the_results": {"notes": ["By Löwdin's projections, Re's d orbitals hold 5.07 electrons, and dxy + dx²−y² − (dxz + dyz)/2 − dz² is +0.03, with z along the axis of Vzz. These counts move charge from anions to cations, so they compare only between sites with like neighbours, and to about 0.03 electron. A positive imbalance makes Vzz more positive, but uneven p orbitals, which aren't counted, often outweigh it.", "Where the asymmetry is near 1, Vzz's sign and axis say little."]}, "run_times": {"this_property": ["r²SCAN single point with electric field gradients (16 atoms, 120 k-points, 800 eV cutoff): 53 s on 4 vCPUs (AMD EPYC).", "r²SCAN single point (16 atoms, 120 k-points): 28 s on 4 vCPUs (AMD EPYC).", "Together these used 5.4 vCPU-minutes."]}}